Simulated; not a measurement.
{"formula": "CaPdAlGe2", "space_group": "I-4m2", "property": "electric field gradients and quadrupole couplings", "method": {"name": "r²SCAN", "program": "our DFT code", "known_error": "In our tests on 74 crystals, 83 quadrupole couplings of various elements lay typically 10% from the measured ones, and within 25% four times in five, though small ones can be far off."}, "notes": ["The gradients are for atoms at rest. Vzz is the tensor's principal value of largest size. A coupling is the size of eQVzz/h, for the isotope's tabulated quadrupole moment Q (Stone, IAEA, INDC(NDS)-0833, 2021).", "The gradient at Pd is what is left of large parts that cancel. In our repeats of gradients over 0.3 × 10²¹ V/m² that passed our other checks, our DFT code's and VASP's sizes differed by over a quarter at 3 of 36 sites of Pd and 12 of 55 of Pt."], "caution": "Some of these results are doubtful; see the notes after them.", "structure": {"cell": {"a": 4.144, "c": 10.895}, "sites": [["Ca", "2a", 0, 0, 0], ["Pd", "2c", 0, 0.5, 0.25], ["Al", "2d", 0, 0.5, 0.75], ["Ge", "4e", 0, 0, 0.3869]], "relaxed_in": "r²SCAN", "starting_structure": "a calculated one from the Alexandria database"}, "values": {"sites": {"Ca": {"Vzz_1e21_V_per_m2": 0.06, "asymmetry": 0.0, "isotope": "43Ca", "quadrupole_coupling_size_MHz": 0.054, "highest_NQR_line_MHz": 0.012}, "Pd": {"Vzz_1e21_V_per_m2": -2.15, "asymmetry": 0.0, "isotope": "105Pd", "quadrupole_coupling_size_MHz": 34.4, "highest_NQR_line_MHz": 10.3}, "Al": {"Vzz_1e21_V_per_m2": -0.95, "asymmetry": 0.0, "Vzz_axis": "along c", "isotope": "27Al", "quadrupole_coupling_size_MHz": 3.38, "highest_NQR_line_MHz": 1.01}, "Ge": {"Vzz_1e21_V_per_m2": 6.36, "asymmetry": 0.11, "isotope": "73Ge", "quadrupole_coupling_size_MHz": 30.1, "highest_NQR_line_MHz": 5.02}}}, "ground_state": {"method": "r²SCAN", "program": "our DFT code", "energy_above_hull_meV_per_atom": 89, "magnetic_order": "none"}, "notes_on_the_results": {"notes": ["By Löwdin's projections, Al's p orbital along the axis of Vzz holds 0.73 electrons, and the two across it 0.69 each on average. These counts move charge from anions to cations, so they compare only between sites with like neighbours, and to about 0.03 electron. In our tests an imbalance of under 0.2 electron followed the gradient poorly.", "At Ca, Pd and Ge, a coarser mesh of k-points may change the gradient by up to a quarter, or by 0.04 × 10²¹ V/m² where it is small."]}, "run_times": {"this_property": ["Our DFT code, r²SCAN single point with electric field gradients, 2 runs (5 atoms): 24 s (1,944 k-points) and 49 s (4,000 k-points) on 4 vCPUs (Intel Xeon).", "Our DFT code, r²SCAN single point (5 atoms, 864 k-points): 21 s on 4 vCPUs (Intel Xeon).", "Together these used 6.3 vCPU-minutes."]}}